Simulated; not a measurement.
{"material": "amorphous SiO₂/largely crystalline HfO₂ with an oxide layer of 75% Ba and 25% Sc", "family": "dipole layers between amorphous silica and largely crystalline hafnia", "design": {"dopant": "Ba", "codopant": "Sc", "share": 25}, "added_cations_1e14_per_cm2": {"Ba": 5.44, "Sc": 1.81}, "method": "Learned potentials made this structure. NEP89 quenched the two films, and PET-MAD relaxed them, and then, with every mass set to 25 u, melted the middle of the stack at 5000 K, held it at 3200 K for 4.5 ps, cooled it to 1400 K in 9 ps and then to 100 K, and relaxed it. r²SCAN at 500 eV (PAW, Γ point, dipole correction) then relaxed it for up to 12 steps, towards 0.12 eV/Å. Atoms tagged 0 stayed where the potentials put them, and those tagged 2 moved as one body. The undoped stacks' and crystalline oxides' values were calculated beforehand in the DFT code, with the same PAW files. A threshold shift is the vacuum step of a blank, which is the same stack with a layer of HfO₂, less this stack's.", "check_against_measurements": "This method missed its check: for six elements, differences between mean shifts were 0.32 V off, where 0.25 was allowed and predicting no change gives 0.44. That supports a large change's direction, and not its size. The other quantities are unchecked. No measured shift was compared for Ba. Measured with Sc alone, in other stacks: −0.05 V for a whole film of its oxide, with fixed charge taken out (Adachi et al., ECS Transactions 11(4), 157, 2007).", "limits": "There is no silicon channel, gate metal or fixed charge, and the layer was put at the interface by hand. The potentials have no explicit long-range electrostatics. PET-MAD's energies favour large dipoles more than r²SCAN's do, so it probably exaggerates differences between layers. The slab's free faces can set its gap. The melt's height is fixed by an assumed volume for each oxide, which the added thickness mostly repeats.", "note": "This is one small glass. Its step scatters from glass to glass by 0.6 to 1.2 V, depending on the layer, so only the mean of many is a prediction. A state's shares are as the DFT code divides it among the atoms, and another division would give other shares.", "zero_of_the_shifts": "The blank only adds HfO₂ to HfO₂, which should shift nothing, yet its vacuum step lies 0.26 ± 0.05 V from that of the stack with no layer, for an unknown cause. So the zero of these shifts is unsure by about that much, and those from the blank were mostly more negative than the measured ones.", "threshold_shift_of_all_cells_V": {"mean": -1.13, "standard_error": 0.088, "cells": 126, "mean_from_the_stack_with_no_layer": -0.873}, "r2SCAN": {"vacuum_step_hafnia_less_silica_eV": -0.757, "slab_gap_eV": 3.487, "highest_filled_state_shares": {"Si": 0.04, "O": 0.91, "Hf": 0.0, "Ba": 0.05, "Sc": 0.0}, "lowest_empty_state_shares": {"Si": 0.4, "O": 0.54, "Hf": 0.0, "Ba": 0.05, "Sc": 0.01}, "threshold_shift_V": -0.771, "largest_force_left_eV_per_angstrom": 0.141, "dopants": {"Ba": {"effective_coordination_number": 5.07, "oxygen_bond_angstrom": 2.701, "share_of_its_oxygens_on_Si": 0.72, "share_of_its_oxygens_on_Hf": 0.38}, "Sc": {"effective_coordination_number": 4.74, "oxygen_bond_angstrom": 2.084, "share_of_its_oxygens_on_Si": 0.56, "share_of_its_oxygens_on_Hf": 0.44}}, "Si_O_Si_bridges": 39, "oxygens_on_one_Si": 17, "O_O_bonds": 0}, "structure_from_the_learned_potentials": {"cell_angstrom": [10.5, 10.5, 30.0], "elements": "Si O O O O O O O O O Si O Si O O Si Si Si O O O O Si O O O O O Si O O Si O O O Si Si O O O O O O O O Si O Si O O Si Si Si O Si Si Si Si O O Si O O Si O O O Si O O Si O O O Hf Hf Hf O O Hf Hf O O O O Hf O O O Hf O O Hf O O O Hf O O Hf Hf Hf O Hf O O O O Hf O Hf O O O Hf Hf O O O O Hf O Hf O Hf O O O O Hf O O O O O O O Hf O O O O Hf Hf Ba Sc O Ba O Ba O O O O O Ba O Sc Ba Ba O", "tags": "10111111100010110000100100100100111111000100100010111111100011001100011121121111111122221112121212122121122122222111212221212212122211211121122211111111111111111", "positions_angstrom": [[7.732, 4.062, 12.647], [1.604, 3.578, 8.864], [8.84, 1.72, 9.984], [10.022, 6.874, 12.055], [7.757, 5.626, 12.255], [8.282, 9.656, 9.991], [3.304, 1.185, 14.069], [2.002, 7.4, 12.412], [3.918, 1.446, 10.557], [5.848, 6.997, 9.226], [1.526, 3.075, 7.33], [8.261, 9.441, 5.599], [8.105, 2.034, 11.417], [1.726, 1.472, 7.265], [9.082, 3.095, 12.278], [8.593, 9.778, 11.608], [8.939, 3.014, 6.245], [4.393, 4.19, 7.272], [9.164, 0.213, 7.722], [5.529, 4.785, 6.214], [2.723, 9.566, 10.291], [5.599, 0.946, 6.428], [9.341, 0.075, 6.105], [10.415, 1.978, 17.011], [7.541, 5.536, 7.784], [2.897, 3.779, 6.667], [7.114, 3.843, 14.07], [0.413, 10.182, 5.843], [8.28, 0.438, 9.043], [5.876, 6.081, 17.163], [4.138, 5.215, 8.505], [7.196, 8.347, 6.231], [1.056, 7.447, 9.987], [5.583, 9.947, 14.716], [1.039, 9.798, 17.037], [10.241, 0.357, 16.724], [2.056, 8.448, 9.235], [7.947, 8.36, 12.166], [1.435, 9.415, 8.083], [3.192, 10.084, 6.195], [8.231, 4.339, 5.542], [9.209, 10.416, 17.959], [5.116, 2.912, 7.968], [6.744, 0.899, 8.758], [8.357, 6.773, 9.999], [7.1, 5.345, 6.224], [7.702, 2.66, 7.269], [7.386, 6.855, 8.727], [7.69, 0.614, 12.072], [7.171, 6.848, 5.544], [0.983, 6.568, 11.408], [4.311, 6.549, 9.347], [4.735, 6.158, 16.012], [6.862, 3.125, 11.508], [3.808, 0.132, 9.778], [8.488, 6.92, 11.606], [4.659, 8.664, 14.404], [1.708, 10.411, 6.826], [7.702, 8.119, 7.761], [9.097, 1.572, 5.454], [4.13, 3.442, 16.837], [3.754, 2.616, 20.602], [4.488, 10.1, 8.424], [6.295, 1.896, 7.566], [10.11, 10.095, 11.868], [4.388, 8.198, 12.862], [5.653, 8.899, 6.249], [4.717, 10.113, 6.814], [10.487, 3.394, 6.756], [1.288, 5.029, 11.469], [3.561, 6.826, 12.454], [3.314, 7.629, 8.646], [4.745, 5.961, 24.546], [8.988, 5.92, 20.464], [5.348, 6.043, 19.149], [6.184, 9.464, 23.02], [0.092, 2.574, 18.981], [6.512, 0.652, 18.907], [9.212, 4.148, 18.737], [7.787, 0.617, 20.461], [2.583, 7.627, 20.437], [3.949, 0.809, 18.986], [6.495, 2.403, 20.895], [6.501, 5.999, 20.847], [2.303, 5.963, 24.495], [0.933, 2.463, 23.014], [9.995, 9.463, 24.546], [5.069, 0.714, 22.728], [3.651, 9.461, 20.648], [5.266, 2.37, 19.211], [3.225, 6.571, 16.429], [10.318, 7.713, 22.732], [5.083, 9.51, 19.209], [5.07, 7.712, 22.733], [1.4, 7.684, 18.721], [10.319, 4.214, 22.73], [0.078, 9.31, 19.086], [2.303, 2.464, 24.488], [6.525, 7.86, 18.97], [8.849, 4.212, 24.123], [6.186, 2.463, 23.024], [7.938, 4.158, 20.401], [9.995, 5.962, 24.546], [7.94, 7.705, 20.397], [3.217, 9.002, 15.13], [5.069, 4.212, 22.732], [2.345, 0.711, 22.532], [9.004, 2.244, 20.272], [0.934, 5.964, 23.02], [2.303, 9.467, 24.493], [3.597, 4.211, 24.12], [7.554, 2.466, 24.502], [7.597, 4.208, 22.539], [9.016, 9.517, 20.506], [2.534, 4.248, 20.41], [10.384, 5.929, 18.75], [7.597, 0.718, 22.539], [1.208, 2.581, 20.873], [7.596, 7.713, 22.538], [4.744, 9.462, 24.544], [3.597, 0.711, 24.118], [9.286, 7.71, 18.744], [6.183, 5.962, 23.022], [6.513, 4.164, 18.997], [3.598, 7.711, 24.121], [7.554, 9.466, 24.493], [6.442, 9.492, 20.93], [2.347, 4.214, 22.534], [1.178, 9.289, 20.863], [8.848, 7.712, 24.122], [9.997, 2.462, 24.543], [10.318, 0.712, 22.728], [1.286, 4.228, 18.803], [1.236, 5.983, 20.831], [4.744, 2.46, 24.546], [3.793, 5.834, 20.495], [5.321, 2.315, 16.967], [2.568, 0.782, 20.458], [7.554, 5.964, 24.495], [3.664, 5.578, 13.421], [4.059, 4.1, 18.368], [2.346, 7.712, 22.538], [0.934, 9.463, 23.018], [8.849, 0.712, 24.122], [1.238, 9.91, 13.705], [4.082, 0.647, 15.706], [10.216, 5.741, 16.822], [1.512, 4.824, 15.31], [9.624, 10.442, 15.316], [7.472, 8.985, 16.422], [5.389, 7.317, 15.053], [2.828, 2.716, 16.308], [3.986, 7.687, 18.873], [4.519, 9.562, 17.239], [4.605, 4.535, 15.67], [7.768, 4.067, 16.536], [1.015, 0.731, 19.202], [2.827, 8.437, 17.126], [4.566, 3.129, 13.006], [1.08, 2.65, 10.879], [3.979, 6.427, 10.916]]}, "structure_after_r2SCAN": {"cell_angstrom": [10.5, 10.5, 30.0], "elements": "Si O O O O O O O O O Si O Si O O Si Si Si O O O O Si O O O O O Si O O Si O O O Si Si O O O O O O O O Si O Si O O Si Si Si O Si Si Si Si O O Si O O Si O O O Si O O Si O O O Hf Hf Hf O O Hf Hf O O O O Hf O O O Hf O O Hf O O O Hf O O Hf Hf Hf O Hf O O O O Hf O Hf O O O Hf Hf O O O O Hf O Hf O Hf O O O O Hf O O O O O O O Hf O O O O Hf Hf Ba Sc O Ba O Ba O O O O O Ba O Sc Ba Ba O", "tags": "10111111100010110000100100100100111111000100100010111111100011001100011121121111111122221112121212122121122122222111212221212212122211211121122211111111111111111", "positions_angstrom": [[7.881, 4.101, 12.69], [1.604, 3.578, 8.864], [8.837, 1.745, 9.948], [10.04, 7.218, 12.078], [7.944, 5.673, 12.335], [8.349, 9.688, 10.026], [3.148, 0.702, 14.035], [2.072, 7.084, 12.411], [4.166, 1.389, 10.642], [5.848, 6.997, 9.226], [1.526, 3.075, 7.33], [8.261, 9.441, 5.599], [8.131, 2.098, 11.381], [1.726, 1.472, 7.265], [9.168, 3.07, 12.251], [8.519, 9.858, 11.664], [8.939, 3.014, 6.245], [4.393, 4.19, 7.272], [9.164, 0.213, 7.722], [5.529, 4.785, 6.214], [2.725, 9.653, 10.302], [5.599, 0.946, 6.428], [9.341, 0.075, 6.105], [11.231, 1.691, 17.068], [7.541, 5.536, 7.784], [2.897, 3.779, 6.667], [7.401, 3.814, 14.155], [0.413, 10.182, 5.843], [8.28, 0.438, 9.043], [6.404, 5.625, 17.177], [4.138, 5.215, 8.505], [7.196, 8.347, 6.231], [1.042, 7.572, 10.032], [5.668, 9.538, 14.563], [1.518, 9.441, 17.104], [10.813, 0.097, 16.918], [2.074, 8.504, 9.265], [7.846, 8.43, 12.168], [1.435, 9.415, 8.083], [3.192, 10.084, 6.195], [8.231, 4.339, 5.542], [9.916, 10.365, 18.323], [5.116, 2.912, 7.968], [6.744, 0.899, 8.758], [8.335, 6.806, 10.026], [7.1, 5.345, 6.224], [7.702, 2.66, 7.269], [7.386, 6.855, 8.727], [7.566, 0.703, 12.007], [7.171, 6.848, 5.544], [0.883, 6.602, 11.372], [4.326, 6.509, 9.377], [5.204, 5.711, 16.101], [6.94, 3.247, 11.536], [3.898, 0.131, 9.816], [8.5, 7.022, 11.631], [4.862, 8.142, 14.397], [1.708, 10.411, 6.826], [7.702, 8.119, 7.761], [9.097, 1.572, 5.454], [5.002, 2.946, 16.892], [4.501, 2.251, 20.685], [4.488, 10.1, 8.424], [6.295, 1.896, 7.566], [9.983, 10.24, 12.098], [4.521, 7.594, 12.916], [5.653, 8.899, 6.249], [4.717, 10.113, 6.814], [10.487, 3.394, 6.756], [0.81, 5.059, 11.229], [3.558, 6.348, 12.443], [3.339, 7.647, 8.761], [5.489, 5.566, 24.611], [9.678, 5.549, 20.549], [6.053, 5.682, 19.218], [6.928, 9.069, 23.084], [0.773, 2.146, 19.13], [7.228, 0.212, 18.913], [9.914, 3.734, 18.86], [8.527, 0.216, 20.478], [3.283, 7.232, 20.51], [4.73, 0.436, 19.085], [7.236, 1.99, 20.937], [7.2, 5.673, 20.926], [3.047, 5.568, 24.56], [1.677, 2.068, 23.079], [10.739, 9.068, 24.61], [5.813, 0.319, 22.793], [4.368, 9.067, 20.719], [6.034, 1.991, 19.279], [3.722, 6.08, 16.613], [11.062, 7.318, 22.796], [5.737, 9.106, 19.255], [5.814, 7.317, 22.797], [2.063, 7.327, 18.819], [11.063, 3.819, 22.795], [0.756, 8.971, 19.235], [3.047, 2.068, 24.552], [7.201, 7.463, 18.975], [9.593, 3.817, 24.188], [6.93, 2.068, 23.089], [8.65, 3.777, 20.493], [10.739, 5.568, 24.61], [8.605, 7.344, 20.456], [3.441, 8.47, 15.181], [5.813, 3.817, 22.796], [3.089, 0.316, 22.597], [9.731, 1.87, 20.455], [1.678, 5.569, 23.084], [3.047, 9.072, 24.557], [4.341, 3.816, 24.185], [8.298, 2.071, 24.566], [8.341, 3.814, 22.604], [9.737, 9.124, 20.666], [3.258, 3.843, 20.445], [11.052, 5.559, 18.908], [8.341, 0.323, 22.604], [1.939, 2.199, 20.93], [8.34, 7.318, 22.603], [5.488, 9.067, 24.608], [4.341, 0.316, 24.182], [9.99, 7.373, 18.876], [6.927, 5.567, 23.086], [7.204, 3.863, 19.124], [4.342, 7.316, 24.186], [8.298, 9.071, 24.557], [7.155, 9.095, 20.96], [3.091, 3.82, 22.598], [1.899, 8.894, 20.94], [9.592, 7.317, 24.187], [10.741, 2.066, 24.608], [11.062, 0.317, 22.792], [1.976, 3.811, 18.833], [1.949, 5.577, 20.873], [5.488, 2.065, 24.611], [4.505, 5.427, 20.538], [6.406, 2.181, 17.126], [3.347, 0.426, 20.539], [8.298, 5.569, 24.559], [3.579, 4.984, 13.26], [4.701, 3.599, 18.394], [3.09, 7.318, 22.602], [1.678, 9.068, 23.083], [9.593, 0.317, 24.187], [1.22, 9.431, 13.709], [4.058, 0.051, 15.566], [10.824, 5.356, 16.986], [2.076, 4.006, 15.874], [9.94, 10.252, 15.62], [7.672, 9.265, 16.391], [5.695, 6.878, 15.069], [3.875, 1.932, 16.39], [4.654, 7.295, 18.941], [4.981, 9.176, 17.269], [5.02, 4.103, 15.692], [8.444, 3.916, 16.596], [1.839, 0.348, 19.262], [3.35, 7.958, 17.233], [4.796, 2.65, 13.113], [1.126, 2.702, 10.948], [3.979, 6.137, 10.887]]}, "run_times": ["melt and quench of 2 cells with the learned potential PET-MAD, 64 runs (161 atoms): 2,143 to 4,355 s each on 4 vCPUs (AMD EPYC, Intel Xeon).", "r²SCAN relaxation, 127 runs (161 atoms): 105 to 1,159 s each on 16 vCPUs (AMD EPYC, Intel Xeon).", "HSE06 single point, 4 runs (161 atoms): 403 to 1,160 s each on 16 vCPUs (AMD EPYC, Intel Xeon)."]}